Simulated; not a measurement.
{"formula": "Sb2P5O16", "space_group": "Pc", "property": "electric field gradients and quadrupole couplings", "method": {"name": "r²SCAN", "program": "dft", "known_error": "In our tests on 74 crystals, none a known magnet or with a U, 83 quadrupole couplings lay typically 10% from the measured ones, but small ones can be far off, and in four salts with nearly degenerate d orbitals Fe's Mössbauer splittings were mostly 1.6 to 3 times too large."}, "notes": ["The gradients are for atoms at rest. Vzz is the tensor's principal value of largest size. A coupling is the size of eQVzz/h, for the isotope's tabulated quadrupole moment Q (Stone, IAEA, INDC(NDS)-0833, 2021). A site's number counts its element's sites in the structure's order.", "Spin–orbit coupling is left out, which can move the gradients at and beside Sb. In our tests it moved some heavy elements' by next to nothing, and Bi's in Bi₂Se₃ by over half.", "The gradients are those of the magnetic state, whose order, uneven filling of the orbitals or slight distortion can give a site a gradient or an asymmetry that the structure's symmetry forbids. Where it makes a site's atoms differ, the largest is given. An NQR line leaves out the hyperfine field of that order, which would split it.", "The remaining notes are on the crystal's structure and ground state.", "r²SCAN can choose the wrong magnetic order, or give one to a crystal that really has none."], "caution": "Some of these results are doubtful; see the notes after them.", "values": {"sites": {"Sb1": {"Vzz_1e21_V_per_m2": -8.52, "asymmetry": 0.82, "Vzz_axis": "at 38° to its shortest bond (to O)", "isotope": "121Sb", "quadrupole_coupling_size_MHz": 112, "highest_NQR_line_MHz": 30.5}, "Sb2": {"Vzz_1e21_V_per_m2": -13.0, "asymmetry": 0.48, "Vzz_axis": "at 51° to its shortest bond (to O)", "isotope": "121Sb", "quadrupole_coupling_size_MHz": 171, "highest_NQR_line_MHz": 49.1}, "P1": {"Vzz_1e21_V_per_m2": 5.04, "asymmetry": 0.51}, "P2": {"Vzz_1e21_V_per_m2": 5.82, "asymmetry": 0.07}, "P3": {"Vzz_1e21_V_per_m2": -6.9, "asymmetry": 0.53}, "P4": {"Vzz_1e21_V_per_m2": -6.92, "asymmetry": 0.44}, "P5": {"Vzz_1e21_V_per_m2": -6.46, "asymmetry": 0.65}, "O1": {"Vzz_1e21_V_per_m2": 10.5, "asymmetry": 0.51, "isotope": "17O", "quadrupole_coupling_size_MHz": 6.52, "highest_NQR_line_MHz": 1.87}, "O2": {"Vzz_1e21_V_per_m2": 11.6, "asymmetry": 0.36, "isotope": "17O", "quadrupole_coupling_size_MHz": 7.19, "highest_NQR_line_MHz": 2.1}, "O3": {"Vzz_1e21_V_per_m2": 12.0, "asymmetry": 0.16, "isotope": "17O", "quadrupole_coupling_size_MHz": 7.43, "highest_NQR_line_MHz": 2.22}, "O4": {"Vzz_1e21_V_per_m2": 11.2, "asymmetry": 0.37, "isotope": "17O", "quadrupole_coupling_size_MHz": 6.92, "highest_NQR_line_MHz": 2.02}, "O5": {"Vzz_1e21_V_per_m2": 11.8, "asymmetry": 0.23, "isotope": "17O", "quadrupole_coupling_size_MHz": 7.29, "highest_NQR_line_MHz": 2.17}, "O6": {"Vzz_1e21_V_per_m2": 11.4, "asymmetry": 0.35, "isotope": "17O", "quadrupole_coupling_size_MHz": 7.05, "highest_NQR_line_MHz": 2.07}, "O7": {"Vzz_1e21_V_per_m2": 12.9, "asymmetry": 0.49, "isotope": "17O", "quadrupole_coupling_size_MHz": 8.0, "highest_NQR_line_MHz": 2.3}, "O8": {"Vzz_1e21_V_per_m2": 12.8, "asymmetry": 0.49, "isotope": "17O", "quadrupole_coupling_size_MHz": 7.91, "highest_NQR_line_MHz": 2.28}, "O9": {"Vzz_1e21_V_per_m2": 8.82, "asymmetry": 0.04, "isotope": "17O", "quadrupole_coupling_size_MHz": 5.46, "highest_NQR_line_MHz": 1.64}, "O10": {"Vzz_1e21_V_per_m2": 13.6, "asymmetry": 0.4, "isotope": "17O", "quadrupole_coupling_size_MHz": 8.39, "highest_NQR_line_MHz": 2.44}, "O11": {"Vzz_1e21_V_per_m2": 12.9, "asymmetry": 0.55, "isotope": "17O", "quadrupole_coupling_size_MHz": 8.0, "highest_NQR_line_MHz": 2.28}, "O12": {"Vzz_1e21_V_per_m2": 7.68, "asymmetry": 0.19, "isotope": "17O", "quadrupole_coupling_size_MHz": 4.75, "highest_NQR_line_MHz": 1.42}, "O13": {"Vzz_1e21_V_per_m2": 7.53, "asymmetry": 0.27, "isotope": "17O", "quadrupole_coupling_size_MHz": 4.66, "highest_NQR_line_MHz": 1.38}, "O14": {"Vzz_1e21_V_per_m2": 11.5, "asymmetry": 0.43, "isotope": "17O", "quadrupole_coupling_size_MHz": 7.09, "highest_NQR_line_MHz": 2.06}, "O15": {"Vzz_1e21_V_per_m2": 10.3, "asymmetry": 0.52, "isotope": "17O", "quadrupole_coupling_size_MHz": 6.41, "highest_NQR_line_MHz": 1.83}, "O16": {"Vzz_1e21_V_per_m2": 11.3, "asymmetry": 0.62, "isotope": "17O", "quadrupole_coupling_size_MHz": 7.0, "highest_NQR_line_MHz": 1.97}}}, "structure": {"cell": {"a": 7.311, "b": 10.575, "c": 10.509, "beta": 111.26}, "sites": [["Sb", "2a", 0, 0.1222, 0], ["Sb", "2a", 0.4669, 0.3652, 0.3994], ["P", "2a", 0.1912, 0.102, 0.3428], ["P", "2a", 0.3269, 0.3908, 0.0564], ["P", "2a", 0.5838, 0.0455, 0.3632], ["P", "2a", 0.6064, 0.1911, 0.7445], ["P", "2a", 0.6705, 0.3302, 0.99], ["O", "2a", 0.0754, 0.0586, 0.4285], ["O", "2a", 0.1043, 0.0502, 0.1966], ["O", "2a", 0.1806, 0.2867, 0.9921], ["O", "2a", 0.2208, 0.2438, 0.3459], ["O", "2a", 0.2987, 0.502, 0.9588], ["O", "2a", 0.3386, 0.4313, 0.198], ["O", "2a", 0.4003, 0.0312, 0.41], ["O", "2a", 0.5308, 0.0488, 0.7351], ["O", "2a", 0.5096, 0.2545, 0.6133], ["O", "2a", 0.542, 0.3317, 0.0815], ["O", "2a", 0.5373, 0.2468, 0.8615], ["O", "2a", 0.5958, 0.1752, 0.3156], ["O", "2a", 0.7026, 0.4571, 0.9437], ["O", "2a", 0.7531, 0.0115, 0.9798], ["O", "2a", 0.8302, 0.188, 0.8021], ["O", "2a", 0.8505, 0.2524, 0.0705]], "relaxed_in": "r²SCAN", "starting_structure": "a calculated one from the Materials Project"}, "ground_state": {"method": "r²SCAN", "program": "dft", "energy_above_hull_meV_per_atom": 54, "magnetic_order": "ferromagnetic", "kind_of_order_is_decided_in_this_method": false}, "notes_on_the_results": {"notes": ["By Löwdin's projections, Sb1's p orbital along the axis of Vzz holds 0.57 electrons, and the two across it 0.51 each on average; Sb2's p orbital along the axis of Vzz holds 0.56 electrons, and the two across it 0.47 each on average. These counts move charge from anions to cations, so they compare only between sites with like neighbours, and to about 0.03 electron. In our tests an imbalance of under 0.2 electron followed the gradient poorly.", "Where the asymmetry is near 1, Vzz's sign and axis say little.", "The remaining notes are on the crystal's structure and ground state.", "The magnetic order is undecided, since the lowest states are too close to rank with confidence.", "The gap depends on the order: in r²SCAN and on the same k-points, another state, with opposed spins and no net moment, has a gap that is 0.15 eV wider.", "Where a spin is spread over several atoms, as here, the gap in r²SCAN was typically about half of HSE06's in our tests.", "By the formula's charges, its Sb has a partly filled s shell, so in the real crystal those ions may split into two valences, and have no moments. In our tests the lowest forms of BaBiO₃, SrBiO₃ and BiO₂ had two Bi sites and no moments."]}, "run_times": {"this_property": ["r²SCAN single point with electric field gradients (46 atoms, 48 k-points, spin-polarised): 2.3 min on 16 vCPUs (AMD EPYC).", "r²SCAN single point (46 atoms, 48 k-points, spin-polarised): 3.6 min on 16 vCPUs (AMD EPYC).", "Together these used 94 vCPU-minutes."]}}